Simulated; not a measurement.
{"formula": "Ag2CdGeS4", "space_group": "I-42m", "property": "surface energy and band edges", "of": {"face": "(1 0 3)", "terminations": ["S, with Ge at 0.39 Å beneath it as cut", "Ag, with S at 0.57 Å beneath it as cut"]}, "method": {"name": "r²SCAN on a slab, with HSE06 for the band edges that are marked so", "program": "dft", "known_error": "In our tests on ten faces, ionisation energies were on average 0.4 eV off in HSE06 and 0.8 in r²SCAN, and up to 1.1 and 1.7 too low (MgO), and seven faces' affinities 0.3 and 0.4 eV off on average, and up to 0.9 and 1.2; the surface energy is untested."}, "notes": ["The cut breaks 7.0 Ag–S (2.54 Å), 1.7 Cd–S (2.57 Å) and 1.7 Ge–S (2.24 Å) bonds per nm², for the two new faces together.", "The slab's two sides differ, so its energy and stress are their means, and any pair of numbers is in the order of the terminations.", "The slab is bare and stoichiometric. A learned potential (PET-OMat) chose its cut and starting positions, from which r²SCAN relaxed it, with its middle held. A reconstruction may have been missed.", "The remaining notes are on the crystal's structure and ground state.", "r²SCAN puts Cu's and Ag's filled d levels too high, so such a compound's gap is typically 0.6 to 1.1 eV too narrow, and can close."], "caution": "Some of these results are doubtful; see the notes after them.", "values": {"mean_surface_energy_J_per_m2": 0.43, "ionisation_energy_eV": [5.86, 5.75], "electron_affinity_eV": [4.9, 4.79], "ionisation_energy_hse06_eV": [6.29, 6.2], "electron_affinity_hse06_eV": [4.65, 4.55], "mean_tensile_surface_stress_averaged_over_directions_N_per_m": 0.2, "outer_atoms_move_out_from_slab_middle_A": [{"S": -0.14}, {"Ag": -0.92}]}, "structure": {"cell": {"a": 5.607, "c": 11.712}, "sites": [["Ag", "4d", 0, 0.5, 0.25], ["Cd", "2a", 0, 0, 0], ["Ge", "2b", 0, 0, 0.5], ["S", "8i", 0.2248, 0.2248, 0.3848]], "relaxed_in": "r²SCAN", "starting_structure": "a calculated one from the Alexandria database", "slab": {"atoms": 48, "thickness_A": 19.2, "surface_cell": {"a": 5.61, "b": 10.62, "gamma": 105.3}}}, "ground_state": {"method": "r²SCAN", "program": "dft", "energy_above_hull_meV_per_atom": 15, "magnetic_order": "none"}, "notes_on_the_results": {"notes": ["Relaxing moves Ag atoms by up to 1.1 Å, so the values are of a face that has rearranged, and may no longer end as it was cut.", "The remaining notes are on the crystal's structure and ground state.", "The crystal lies 15 meV per atom above another structure of this formula, one from the Materials Project in space group Pna2_1."]}, "run_times": {"this_property": ["The learned potential PET-OMat, first guess at the structure, which DFT may not use (8 atoms): 11 s on 4 vCPUs (AMD EPYC).", "The learned potential PET-OMat, screening and relaxations of candidate slabs, 3 runs (at most 128 atoms): from 86 s (1 face) to 6.5 min (13 faces) on 16 vCPUs (AMD EPYC), summing to 9.7 min.", "r²SCAN relaxation in a fixed cell, 8 runs (cell with vacuum): from 18 s (24 atoms, 16 k-points, 5 steps) to 2.1 min (64 atoms, 12 k-points, 7 steps) on 16 vCPUs (AMD EPYC), summing to 8.3 min.", "r²SCAN single point, 6 runs: from 20 s (8 atoms, 150 k-points) to 51 s (24 atoms, 25 k-points, cell with vacuum) on 4 vCPUs (AMD EPYC), summing to 3.6 min.", "r²SCAN single point, 18 runs: from 13 s (32 atoms, 6 k-points, cell with vacuum) to 6.3 min (96 atoms, 30 k-points, cell with vacuum) on 16 vCPUs, summing to 22 min.", "r²SCAN single point with band energies, 4 runs (cell with vacuum): from 34 s (32 atoms, 25 k-points, bands at 28 k-points) to 2.0 min (64 atoms, 12 k-points, bands at 17 k-points) on 16 vCPUs (AMD EPYC), summing to 5.9 min.", "r²SCAN single point with band energies, 2 runs (8 atoms, bands at 1 k-point): 10 s (75 k-points) and 11 s (5×5×5 k-mesh) on 4 vCPUs (AMD EPYC).", "HSE06 single point with band energies (8 atoms, 75 k-points, bands at 2 k-points): 18 s on 16 vCPUs (AMD EPYC).", "HSE06 single point, 4 runs (cell with vacuum): from 45 s (24 atoms, 9 k-points) to 3.5 min (48 atoms, 6 k-points) on 16 vCPUs (AMD EPYC), summing to 8.8 min.", "Together these used 15 vCPU-hours.", "These runs were for 5 cuts of its faces together."]}}